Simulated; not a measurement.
{"series": "Fluorite oxides with 1 Ba on cation sites and 2 Ta on cation sites, in a cell of 32 formula units, stress-free", "what_changes": "the host", "about": "These values are gathered from the members' own records, and the series may have further members that aren't given here. A pair of members is compared in the methods that have both. The methods disagree on it if two put it in opposite orders, each by more than any stated margin, and it's otherwise too close to tell if one is within that margin. Signs are counted likewise. A percentage is null where the mean size is within the margin. Agreement between methods doesn't show that they're right.", "quantities": [{"quantity": "the monoclinic (P2₁/c) phase's energy over the polar phase's, in meV per formula unit", "methods_and_checks": ["DFT, from structures that the learned potential PET-MAD proposed. Each semilocal functional has its own relaxations, and any other method is a single point on those of r²SCAN+rVV10. The nearest checks against measurements follow, for r²SCAN+rVV10. The tetragonal phase's energy over the monoclinic's at 0 K, against the heats of that change in hot HfO2 and ZrO2: 28% too high on 2 values (mark 30%); the change is 98% off. This missed our marks. Whether the dopants with which one lab found a high remanent polarisation (Y, La, Sr, Ba, Nd, Sm and Er) favour polar over monoclinic HfO2, at 6.25%, more than those with a low one (Al, Ga, In, Mg, Co and Ni): 42 of 42 pairs go the right way. This met our marks. The order within either group wasn't tested. Which way HfO2's phases move with more Y, Sr, Ba, Mg or Ce, against experiment: 5 of 6 go the right way. This met our marks. The wrong one is Mg's."], "members": [{"member": "Hf0.5Zr0.5O2", "r²SCAN+rVV10": -32.0, "r²SCAN": -46.9, "PBEsol": -48.3, "LDA": -37.1, "HSE06": -56.0}, {"member": "HfO2", "r²SCAN+rVV10": -35.8, "PBEsol": -51.4, "LDA": -40.8, "HSE06": -59.1}, {"member": "ZrO2", "r²SCAN+rVV10": -27.2, "r²SCAN": -41.4, "PBEsol": -44.2, "LDA": -32.3, "HSE06": -51.9}]}, {"quantity": "the tetragonal (P4₂/nmc) phase's energy over the polar phase's, in meV per formula unit", "methods_and_checks": ["DFT, from structures that the learned potential PET-MAD proposed. Each semilocal functional has its own relaxations, and any other method is a single point on those of r²SCAN+rVV10. The nearest checks against measurements follow, for r²SCAN+rVV10. The tetragonal phase's energy over the monoclinic's at 0 K, against the heats of that change in hot HfO2 and ZrO2: 28% too high on 2 values (mark 30%); the change is 98% off. This missed our marks. Whether the dopants with which one lab found a high remanent polarisation (Y, La, Sr, Ba, Nd, Sm and Er) favour polar over monoclinic HfO2, at 6.25%, more than those with a low one (Al, Ga, In, Mg, Co and Ni): 42 of 42 pairs go the right way. This met our marks. The order within either group wasn't tested. Which way HfO2's phases move with more Y, Sr, Ba, Mg or Ce, against experiment: 5 of 6 go the right way. This met our marks. The wrong one is Mg's."], "members": [{"member": "Hf0.5Zr0.5O2", "note": "Its own record lists a doubt. The cell that is listed as tetragonal is so only on average. It has distorted with the cell's own period, and only 52% of the Hf and Zr that could have eight bonds keep them. An undistorted tetragonal phase would lie higher.", "r²SCAN+rVV10": 34.9, "r²SCAN": 29.5, "PBEsol": 33.1, "LDA": 25.9, "HSE06": 28.5}, {"member": "HfO2", "note": "Its own record lists a doubt. The cell that is listed as tetragonal is so only on average. It has distorted with the cell's own period, and only 31% of the Hf and Zr that could have eight bonds keep them. An undistorted tetragonal phase would lie higher.", "r²SCAN+rVV10": 46.1, "r²SCAN": 46.2, "PBEsol": 42.5, "LDA": 39.5, "HSE06": 41.4}, {"member": "ZrO2", "note": "Its own record lists a doubt. Of the Hf and Zr that could have eight bonds in the tetragonal cell, fewer keep them in r²SCAN (62%) than in r²SCAN+rVV10 (90%). So that cell has distorted there, and part of the difference between the functionals is one of structure.", "r²SCAN+rVV10": 22.8, "PBEsol": 21.5, "LDA": 2.4, "HSE06": 23.5}]}, {"quantity": "the polar phase's gap, in eV", "methods_and_checks": ["DFT, from structures that the learned potential PET-MAD proposed. Each semilocal functional has its own relaxations, and any other method is a single point on those of r²SCAN+rVV10. The gap counts a defect's level. The nearest checks against measurements follow. The HSE06 gap, against a film of Hf0.5Zr0.5O2: 6% too high on 1 value (mark 10%). This met our marks."], "members": [{"member": "Hf0.5Zr0.5O2", "r²SCAN+rVV10": 3.85, "r²SCAN": 3.89, "PBEsol": 3.38, "LDA": 3.32, "HSE06": 4.97}, {"member": "HfO2", "r²SCAN+rVV10": 3.85, "r²SCAN": 3.89, "PBEsol": 3.39, "LDA": 3.33, "HSE06": 4.98}, {"member": "ZrO2", "r²SCAN+rVV10": 3.86, "r²SCAN": 3.91, "PBEsol": 3.39, "LDA": 3.33, "HSE06": 4.97}], "agreement": {"margin": 0.03, "all methods": {"on_each_member's_sign": {"agree": 3, "disagree": 0}, "on_each_pair's_order": {"agree": 0, "disagree": 0, "too_close_to_tell": 3}}, "r²SCAN against r²SCAN+rVV10": {"on_each_member's_sign": {"agree": 3, "disagree": 0}, "on_each_pair's_order": {"agree": 0, "disagree": 0, "too_close_to_tell": 3}, "mean_difference": 0.0433, "mean_absolute_difference_as_percent_of_the_mean_size": 1.1, "mean_absolute_difference_in_changes_between_members_as_percent_of_their_mean_size": null}, "PBEsol against r²SCAN+rVV10": {"on_each_member's_sign": {"agree": 3, "disagree": 0}, "on_each_pair's_order": {"agree": 0, "disagree": 0, "too_close_to_tell": 3}, "mean_difference": -0.467, "mean_absolute_difference_as_percent_of_the_mean_size": 12.1, "mean_absolute_difference_in_changes_between_members_as_percent_of_their_mean_size": null}, "LDA against r²SCAN+rVV10": {"on_each_member's_sign": {"agree": 3, "disagree": 0}, "on_each_pair's_order": {"agree": 0, "disagree": 0, "too_close_to_tell": 3}, "mean_difference": -0.527, "mean_absolute_difference_as_percent_of_the_mean_size": 13.7, "mean_absolute_difference_in_changes_between_members_as_percent_of_their_mean_size": null}, "HSE06 against r²SCAN+rVV10": {"on_each_member's_sign": {"agree": 3, "disagree": 0}, "on_each_pair's_order": {"agree": 0, "disagree": 0, "too_close_to_tell": 3}, "mean_difference": 1.12, "mean_absolute_difference_as_percent_of_the_mean_size": 29.1, "mean_absolute_difference_in_changes_between_members_as_percent_of_their_mean_size": null}}}, {"quantity": "the barrier to uniform reversal by the tetragonal structure, in meV per formula unit", "methods_and_checks": ["DFT, from structures that the learned potential PET-MAD proposed. Each semilocal functional has its own relaxations, and any other method is a single point on those of r²SCAN+rVV10. A barrier is its top over the starting state, so it leaves out the larger climb from any lower structure on the way. Barriers have no measured values. The nearest checks against measurements follow, for r²SCAN+rVV10. The steepest slope of a uniform reversal's energy against its polarisation, on the route where it's least, against the coercive fields along c of (111) HfO2 films with Ce, Y or Zr: 7.7 times as large on 5 values (mark 50%). This missed our marks. Films switch by nuclei and moving walls."], "members": [{"member": "Hf0.5Zr0.5O2", "note": "Its own record lists a doubt. In r²SCAN the band by the tetragonal structure turns sharply at its highest image, which thus wasn't climbing when the band ended. So that barrier is only that image's height, and may be no saddle's.", "r²SCAN+rVV10": 53.3, "r²SCAN": 52.5, "PBEsol": 50.5, "LDA": 49.5, "HSE06": 48.5}, {"member": "HfO2", "note": "Its own record lists a doubt. In r²SCAN the band by the tetragonal structure settled on another way than in r²SCAN+rVV10, so its top (65.8 meV per formula unit) isn't counted as this route's barrier.", "r²SCAN+rVV10": 70.8, "PBEsol": 65.6, "LDA": 65.8, "HSE06": 64.0}, {"member": "ZrO2", "r²SCAN+rVV10": 37.3, "r²SCAN": 34.5, "PBEsol": 36.6, "LDA": 35.1, "HSE06": 34.5}], "agreement": {"margin": 2.0, "all methods": {"on_each_member's_sign": {"agree": 3, "disagree": 0}, "on_each_pair's_order": {"agree": 3, "disagree": 0}}, "PBEsol against r²SCAN+rVV10": {"on_each_member's_sign": {"agree": 3, "disagree": 0}, "on_each_pair's_order": {"agree": 3, "disagree": 0}, "mean_difference": -2.9, "mean_absolute_difference_as_percent_of_the_mean_size": 5.4, "mean_absolute_difference_in_changes_between_members_as_percent_of_their_mean_size": 13.4}, "LDA against r²SCAN+rVV10": {"on_each_member's_sign": {"agree": 3, "disagree": 0}, "on_each_pair's_order": {"agree": 3, "disagree": 0}, "mean_difference": -3.67, "mean_absolute_difference_as_percent_of_the_mean_size": 6.8, "mean_absolute_difference_in_changes_between_members_as_percent_of_their_mean_size": 8.4}, "HSE06 against r²SCAN+rVV10": {"on_each_member's_sign": {"agree": 3, "disagree": 0}, "on_each_pair's_order": {"agree": 3, "disagree": 0}, "mean_difference": -4.8, "mean_absolute_difference_as_percent_of_the_mean_size": 8.9, "mean_absolute_difference_in_changes_between_members_as_percent_of_their_mean_size": 11.9}, "r²SCAN against r²SCAN+rVV10": {"on_each_member's_sign": {"agree": 2, "disagree": 0}, "on_each_pair's_order": {"agree": 1, "disagree": 0}, "mean_difference": -1.8, "mean_absolute_difference_as_percent_of_the_mean_size": 4.0, "mean_absolute_difference_in_changes_between_members_as_percent_of_their_mean_size": 12.5}}}, {"quantity": "the barrier to uniform reversal across the cation planes, in meV per formula unit", "methods_and_checks": ["DFT, from structures that the learned potential PET-MAD proposed. Each semilocal functional has its own relaxations, and any other method is a single point on those of r²SCAN+rVV10. A barrier is its top over the starting state, so it leaves out the larger climb from any lower structure on the way. Barriers have no measured values. The nearest checks against measurements follow, for r²SCAN+rVV10. The steepest slope of a uniform reversal's energy against its polarisation, on the route where it's least, against the coercive fields along c of (111) HfO2 films with Ce, Y or Zr: 7.7 times as large on 5 values (mark 50%). This missed our marks. Films switch by nuclei and moving walls."], "members": [{"member": "Hf0.5Zr0.5O2", "r²SCAN+rVV10": 130.5, "r²SCAN": 140.9, "PBEsol": 130.7, "LDA": 128.7, "HSE06": 158.0}, {"member": "HfO2", "r²SCAN+rVV10": 147.9, "r²SCAN": 158.7, "PBEsol": 146.4, "LDA": 144.0, "HSE06": 174.1}, {"member": "ZrO2", "r²SCAN+rVV10": 117.6, "r²SCAN": 127.9, "PBEsol": 119.1, "LDA": 117.3, "HSE06": 146.3}], "agreement": {"margin": 2.0, "all methods": {"on_each_member's_sign": {"agree": 3, "disagree": 0}, "on_each_pair's_order": {"agree": 3, "disagree": 0}}, "r²SCAN against r²SCAN+rVV10": {"on_each_member's_sign": {"agree": 3, "disagree": 0}, "on_each_pair's_order": {"agree": 3, "disagree": 0}, "mean_difference": 10.5, "mean_absolute_difference_as_percent_of_the_mean_size": 8.0, "mean_absolute_difference_in_changes_between_members_as_percent_of_their_mean_size": 1.7}, "PBEsol against r²SCAN+rVV10": {"on_each_member's_sign": {"agree": 3, "disagree": 0}, "on_each_pair's_order": {"agree": 3, "disagree": 0}, "mean_difference": 0.0667, "mean_absolute_difference_as_percent_of_the_mean_size": 0.8, "mean_absolute_difference_in_changes_between_members_as_percent_of_their_mean_size": 9.9}, "LDA against r²SCAN+rVV10": {"on_each_member's_sign": {"agree": 3, "disagree": 0}, "on_each_pair's_order": {"agree": 3, "disagree": 0}, "mean_difference": -2.0, "mean_absolute_difference_as_percent_of_the_mean_size": 1.5, "mean_absolute_difference_in_changes_between_members_as_percent_of_their_mean_size": 11.9}, "HSE06 against r²SCAN+rVV10": {"on_each_member's_sign": {"agree": 3, "disagree": 0}, "on_each_pair's_order": {"agree": 3, "disagree": 0}, "mean_difference": 27.5, "mean_absolute_difference_as_percent_of_the_mean_size": 20.8, "mean_absolute_difference_in_changes_between_members_as_percent_of_their_mean_size": 8.3}}}, {"quantity": "the barrier on the lowest free path found, in meV per formula unit", "methods_and_checks": ["DFT, from structures that the learned potential PET-MAD proposed. Each semilocal functional has its own relaxations, and any other method is a single point on those of r²SCAN+rVV10. A barrier is its top over the starting state, so it leaves out the larger climb from any lower structure on the way. On a free path the rows of atoms needn't reverse in step, so its barrier depends on the cell's size. The main method is r²SCAN+rVV10. The other methods have only the saddle that is highest in the main one. Barriers have no measured values. The nearest checks against measurements follow, for r²SCAN+rVV10. The steepest slope of a uniform reversal's energy against its polarisation, on the route where it's least, against the coercive fields along c of (111) HfO2 films with Ce, Y or Zr: 7.7 times as large on 5 values (mark 50%). This missed our marks. Films switch by nuclei and moving walls."], "members": [{"member": "Hf0.5Zr0.5O2", "note": "Its own record lists a doubt. r²SCAN+rVV10 found no saddle near the free path's top, which was only relaxed across PET-MAD's path, and wasn't relaxed in other functionals. The free path's top lies at 1.40 eV a cell in PET-MAD and 1.13 in r²SCAN+rVV10, where an atom has moved 0.67 Å from the path. So the search is a poor guide here, and it wasn't tested that this saddle still joins the two states.", "r²SCAN+rVV10": 35.3, "HSE06": 32.8}, {"member": "HfO2", "r²SCAN+rVV10": 51.1, "PBEsol": 48.0, "LDA": 51.0}, {"member": "ZrO2", "r²SCAN+rVV10": 32.6, "r²SCAN": 28.3, "PBEsol": 32.3, "LDA": 29.9, "HSE06": 29.1}]}, {"quantity": "the polarisation that reverses by the tetragonal structure, in μC/cm²", "methods_and_checks": ["DFT, from structures that the learned potential PET-MAD proposed. Each semilocal functional has its own relaxations, and any other method is a single point on those of r²SCAN+rVV10. The nearest checks against measurements follow, for r²SCAN+rVV10. The polarisation by the tetragonal route, against spontaneous ones inferred from Y-doped HfO2 films: 12% off on 3 values (mark 20%). This met our marks. That polarisation, against √3 times the remanent one of (111) HfO2 films with Ce, Y or Zr: 2.1 times as large on 5 values (mark 20%); the changes are 46% off; 2 of 2 go the right way. This missed our marks. A remanent value counts only the part of a film that is polar and switches."], "members": [{"member": "Hf0.5Zr0.5O2", "r²SCAN+rVV10": 54.0, "PBEsol": 54.4, "LDA": 57.0}, {"member": "HfO2", "r²SCAN+rVV10": 54.0, "r²SCAN": 51.5, "PBEsol": 54.1, "LDA": 56.8}, {"member": "ZrO2", "r²SCAN+rVV10": 53.7, "r²SCAN": 51.1, "PBEsol": 54.2, "LDA": 56.7}]}, {"quantity": "the polarisation that reverses across the cation planes, in μC/cm²", "methods_and_checks": ["DFT, from structures that the learned potential PET-MAD proposed. Each semilocal functional has its own relaxations, and any other method is a single point on those of r²SCAN+rVV10. The nearest checks against measurements follow, for r²SCAN+rVV10. The polarisation by the tetragonal route, against spontaneous ones inferred from Y-doped HfO2 films: 12% off on 3 values (mark 20%). This met our marks. That polarisation, against √3 times the remanent one of (111) HfO2 films with Ce, Y or Zr: 2.1 times as large on 5 values (mark 20%); the changes are 46% off; 2 of 2 go the right way. This missed our marks. A remanent value counts only the part of a film that is polar and switches."], "members": [{"member": "Hf0.5Zr0.5O2", "r²SCAN+rVV10": 66.5, "r²SCAN": 68.2, "PBEsol": 66.5, "LDA": 65.9}, {"member": "HfO2", "r²SCAN+rVV10": 67.4, "r²SCAN": 69.1, "PBEsol": 67.3, "LDA": 66.7}, {"member": "ZrO2", "r²SCAN+rVV10": 66.0, "r²SCAN": 67.8, "PBEsol": 66.0, "LDA": 65.5}], "agreement": {"margin": 0.3, "all methods": {"on_each_member's_sign": {"agree": 3, "disagree": 0}, "on_each_pair's_order": {"agree": 3, "disagree": 0}}, "r²SCAN against r²SCAN+rVV10": {"on_each_member's_sign": {"agree": 3, "disagree": 0}, "on_each_pair's_order": {"agree": 3, "disagree": 0}, "mean_difference": 1.73, "mean_absolute_difference_as_percent_of_the_mean_size": 2.6, "mean_absolute_difference_in_changes_between_members_as_percent_of_their_mean_size": 7.1}, "PBEsol against r²SCAN+rVV10": {"on_each_member's_sign": {"agree": 3, "disagree": 0}, "on_each_pair's_order": {"agree": 3, "disagree": 0}, "mean_difference": -0.0333, "mean_absolute_difference_as_percent_of_the_mean_size": 0.1, "mean_absolute_difference_in_changes_between_members_as_percent_of_their_mean_size": 7.1}, "LDA against r²SCAN+rVV10": {"on_each_member's_sign": {"agree": 3, "disagree": 0}, "on_each_pair's_order": {"agree": 3, "disagree": 0}, "mean_difference": -0.6, "mean_absolute_difference_as_percent_of_the_mean_size": 0.9, "mean_absolute_difference_in_changes_between_members_as_percent_of_their_mean_size": 14.3}}}]}